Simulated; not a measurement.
{"formula": "ZnSiN2", "space_group": "Pna2_1", "property": "point defect", "of": {"defect": "Li on Zn's site"}, "method": {"name": "r²SCAN supercell at one k-point, searched from several starting structures in PBEsol, corrected for its size, and set against HSE06's band edges, with the energies of the states that are stable or nearly so from a larger supercell of 160 atoms", "program": "VASP 6.6.1, with our DFT code for the band edges and the permittivity, and pydefect 0.10.1 for the correction", "known_error": "Twenty-four acceptors' levels were 0.26 eV from measured ones on average, and mostly too deep, and localised holes were up to 0.8 eV too deep; formation energies were 0.5 eV off for Schottky and Frenkel pairs, nearly all in halides, and a like calculation of neutral oxygen vacancies was 0.8 eV off; those tests had no larger supercell, with which 21 acceptors' error fell from 0.22 to 0.16 eV."}, "notes": ["Charges from +1 to −1 were calculated, in a supercell of 64 atoms whose images lie 9.6 Å apart. There, at one mean-value k-point, away from Γ, VASP relaxed 19 defect structures with PBEsol, and then, with r²SCAN, the best at each charge that the defect held. A relaxation stops, often at its first step in the second functional, once it is predicted to gain under 4 meV more in the first or 8 meV in the second, and that gain is counted. One that runs out of steps may have up to 50 meV left. The size correction (after Kumagai and Oba) uses a static permittivity of 9.0 to 9.8 by axis.", "The remaining notes are on the crystal's structure and ground state.", "The gap in r²SCAN is typically 20 to 30% too narrow, by our tests."], "caution": "Some of these results are doubtful; see the notes after them.", "values": {"host_band_gap_eV": 4.85, "stable_charges": [0, -1], "further_charges_may_be_stable": true, "transition_levels": [{"charges": "0/-1", "above_valence_band_eV": 0.79, "below_conduction_band_eV": 4.06, "kind": "hole localised at the defect"}], "formation_energy_with_fermi_level_at_valence_band_top_eV": {"0": 2.3, "-1": 3.1}, "formation_energy_with_fermi_level_in_mid_gap_eV": 0.67, "growth_for_these_energies": {"favours_the_defect": "most", "chemical_potentials_from_elements_at_0_K_eV": {"Li": -1.23, "Zn": 0.0}, "in_equilibrium_with": ["N₂ gas at 1000 K and 1 bar", "elemental Zn", "solid LiSi₂N₃ from the Materials Project"]}, "unpaired_electrons": {"0": 1, "-1": 0}, "capture_of_a_carrier": {"charge_before": 0, "captures": "electron", "zero_phonon_line_eV": 4.06, "relaxation_energy_eV": 0.74, "mean_phonon_energy_meV": 74, "huang_rhys_factor": 10.0, "classical_barrier_to_nonradiative_capture_eV": 3.71, "emission_peak_if_radiative_eV": 3.32, "emission_width_at_300_K_eV": 0.59}}, "structure": {"cell": {"a": 5.235, "b": 6.254, "c": 5.022}, "sites": [["Zn", "4a", 0.0836, 0.1245, 0], ["Si", "4a", 0.0727, 0.6251, 0.001], ["N", "4a", 0.0555, 0.5988, 0.3469], ["N", "4a", 0.1077, 0.1519, 0.4055]], "relaxed_in": "r²SCAN", "starting_structure": "a calculated one from the Materials Project"}, "ground_state": {"method": "r²SCAN", "program": "our DFT code", "energy_above_hull_meV_per_atom": 0, "magnetic_order": "none"}, "notes_on_the_results": {"notes": ["Aligned by the mean electrostatic potential, HSE06's valence-band top lies 0.70 eV below r²SCAN's, and its conduction-band bottom 0.24 eV above r²SCAN's, whose gap is 3.91 eV with the supercell's settings. Unless it is said below, a deep level stays put while those edges move, so its depth changes by that edge's shift.", "With r²SCAN, VASP also relaxed the states that are stable or nearly so in a larger supercell, of 160 atoms whose images lie 12.5 Å apart, and corrected them likewise. That changed their energies by −0.01 eV at 0 with the hole trapped and 0.00 eV at −1. The results include those changes, while the structures, the relaxation that follows a capture and any other state's energy are the first cell's. Counting from the valence-band top, the first cell alone gave (0/−1) at 0.79 eV.", "At the level (0/−1) the hole is localised on a single N (one with 1 Li, 2 Si and 1 Zn neighbours). Its energy is taken from the orbital that it empties, in the distorted cell with that orbital filled, since r²SCAN would spread it out, and moves with the valence-band top from r²SCAN to HSE06. It isn't known whether the defect can turn positive, since no starting structure put a second hole into the first one's distortion.", "At a charge of −1, it has 4 N at 2.05 to 2.09 Å, where Zn had 4 N at 2.04 Å. At a charge of 0 the defect has the localised hole. 56% of its orbital is on one N, with 16% in all on two more N nearby. The first N's 2 bonds to Si, of 1.72 Å, lengthen by 0.05 Å, its bond to Zn, of 2.02 Å, lengthens by 0.02 Å, and its bond to Li, of 2.09 Å, lengthens by 0.40 Å. The N moves 0.21 Å relative to those neighbours.", "At a charge of 0 the defect can capture an electron from the conduction-band bottom, which frees 4.06 eV. The atoms then move, by 1.3 amu^½ Å in mass-weighted distance, and give 0.74 eV to phonons, so the emission peaks at 3.32 eV. Of that relaxation, 0.21 eV is the correction for the cell's size, mostly for the ions' polarisation beyond it. The motion and its forces are only those within the cell. By the forces that set off that motion, the phonons' mean energy is 74 meV, and so the Huang–Rhys factor is 10.0. That makes the band 0.55 eV wide at half its height in the cold, and 0.59 eV at 300 K. The two states' parabolas cross 3.7 eV up, which is the classical barrier to capture without light. Any error in HSE06's gap passes into these energies. Stiff modes rule the phonons' mean energy, so the Huang–Rhys factor is a lower bound. In our tests in GaN, this method's emission peaks were 0.15 to 0.9 eV too low.", "With the Fermi level at the valence-band top, the formation energy is 4.39 eV at a charge of +1. By these runs that charge is never stable, and in a larger cell the defect may not keep it.", "N₂ is taken as no richer than at 1000 K and 1 bar, and all else is at 0 K. With the Fermi level less than 1.76 eV below the conduction-band bottom its energy is below zero, so it would form until it had pushed the Fermi level back.", "Only the nearest neighbours are listed, so longer bonds may be left out. HSE06 often makes so wide a gap too narrow, by a few tenths of an eV or, in the widest, by over 2 eV, so levels may lie further from one edge or both than is given, and one just inside the true gap may be missed. The edges' error also passes into the formation energies of charged states, and of those with a shallow or localised carrier."]}, "run_times": {"this_property": ["Our DFT code, r²SCAN single point (16 atoms, 72 k-points): 8 s on 4 vCPUs (Intel Xeon 6975P-C).", "Our DFT code, HSE06 single point with band energies (16 atoms, 36 k-points, bands at 8 k-points): 66 s on 16 vCPUs (AMD EPYC).", "Our DFT code, r²SCAN single point with band energies (16 atoms, 108 k-points, bands at 4 k-points): 10 s on 4 vCPUs (AMD EPYC).", "Our DFT code, r²SCAN DFPT Γ-point phonons, permittivity and Born charges with their ground state (16 atoms, 72 k-points, further k-points of its own for the field's response): 4 s on one H100 GPU.", "pydefect, finite-size charge corrections, 24 runs: 2 to 3 s each on 4 vCPUs (Intel Xeon), summing to 49 s.", "Its runs, timed or not, include those on the perfect crystal, and any on an element, but not those behind its hull of competing phases."]}}